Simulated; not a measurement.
{"formula": "Zr4NbC5", "space_group": "I4/mmm", "property": "surface energy and work function", "of": {"face": "(1 0 1)", "terminations": ["half a plane of Zr, with C at 0.32 Å, Zr at 0.64 Å, C at 0.97 Å, Zr at 1.30 Å, C at 1.64 Å and Nb at 1.96 Å beneath it as cut", "half a plane of Zr, with C at 0.33 Å, Zr at 0.66 Å, C at 1.00 Å and Nb at 1.31 Å beneath it as cut"]}, "method": {"name": "r²SCAN on a slab", "program": "dft", "known_error": "In our r²SCAN tests, work functions were 0.2 eV too low on average and up to 0.7 (37 faces of 16 crystals), and five elements' mean surface energies within 21% of measurement; compounds' are untested."}, "notes": ["The surface stress is rough: in our test on one face of a metal, it went from 0.8 to 1.9 N/m with the mesh and the thickness.", "The cut leaves half of one plane on each side, and a face that ends in a whole plane can have very different values.", "The cut breaks 28.4 Zr–Zr (3.30 to 3.31 Å), 23.2 Zr–C (2.29 to 2.35 Å), 10.3 Zr–Nb (3.27 Å), 5.2 Nb–C (2.33 Å) and 2.6 Nb–Nb (3.30 Å) bonds per nm², for the two new faces together.", "The slab's two sides differ, so its energy and stress are their means, and any pair of numbers is in the order of the terminations.", "The slab is bare and stoichiometric. A learned potential (PET-OMat) chose its cut and starting positions, from which r²SCAN relaxed it, with its middle held. A reconstruction may have been missed, and no other thickness was tried."], "structure": {"cell": {"a": 3.3, "c": 23.276}, "sites": [["Zr", "4e", 0, 0, 0.1995], ["Zr", "4e", 0, 0, 0.4015], ["Nb", "2a", 0, 0, 0], ["C", "2b", 0, 0, 0.5], ["C", "4e", 0, 0, 0.0963], ["C", "4e", 0, 0, 0.3007]], "relaxed_in": "r²SCAN", "starting_structure": "a calculated one, made by putting other elements into a structure from the Materials Project or the Crystallography Open Database and relaxing it with the learned potential PET-OMat", "slab": {"atoms": 80, "thickness_A": 13.1, "surface_cell": {"a": 6.6, "b": 11.87, "gamma": 98.0}}}, "values": {"mean_surface_energy_J_per_m2": 3.39, "work_function_eV": [3.04, 3.22], "mean_tensile_surface_stress_averaged_over_directions_N_per_m": 0.5, "outer_atoms_move_out_from_slab_middle_A": [{"Zr": -0.17}, {"Zr": -0.13}]}, "ground_state": {"method": "r²SCAN", "program": "dft", "energy_above_hull_meV_per_atom": 17, "magnetic_order": "none"}, "notes_on_the_results": {"notes": ["Another cut of this face gives 3.54 J/m², as the mean of its two sides.", "Another cut of this face gives 3.4 J/m², as the mean of its two sides.", "Another cut of this face gives 3.44 J/m²."]}, "run_times": {"this_property": ["The learned potential PET-OMat, first guess at the structure, which DFT may not use (10 atoms): 13 s on 4 vCPUs (AMD EPYC).", "The learned potential PET-OMat, screening and relaxations of candidate slabs, 3 runs (at most 112 atoms): from 32 s (1 face) to 1.8 min (14 faces) on 16 vCPUs (AMD EPYC), summing to 3.3 min.", "r²SCAN relaxation in a fixed cell (50 atoms, 32 k-points, cell with vacuum, 5 steps): 36 s on 16 vCPUs (AMD EPYC).", "r²SCAN relaxation in a fixed cell (10 atoms, 121 k-points, cell with vacuum, 5 steps): 6 s on 4 vCPUs (AMD EPYC 9R45).", "r²SCAN single point, 2 runs: 30 s (10 atoms, 1,680 k-points) and 34 s (50 atoms, 60 k-points, cell with vacuum) on 16 vCPUs (AMD EPYC).", "r²SCAN single point, 2 runs (10 atoms): 16 s (289 k-points, cell with vacuum) and 60 s (1,734 k-points) on 4 vCPUs (Intel Xeon).", "r²SCAN relaxation in a fixed cell, 4 runs (cell with vacuum): from 2.5 min (40 atoms, 44 k-points, 5 steps) to 6.4 min (80 atoms, 24 k-points, 6 steps) on 16 vCPUs, summing to 15 min.", "r²SCAN single point, 6 runs: from 33 s (10 atoms, 1,700 k-points) to 8.5 min (80 atoms, 45 k-points, cell with vacuum) on 16 vCPUs, summing to 20 min.", "Together these used 11 vCPU-hours.", "These runs were for 6 cuts of its faces together."]}}